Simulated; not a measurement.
{"formula": "Ge3N4", "space_group": "P31c", "property": "band gap", "method": {"name": "HSE06, without phonons or spin–orbit coupling, but for the values that name the coupling", "program": "dft", "known_error": "In our tests on 150 semiconductors to which it gave 1 to 4 eV, HSE06 missed the measured gap by 0.3 eV on average, and was up to about 1 eV too narrow in ionic ones."}, "values": {"band_gap_eV": 3.8, "gap_type": "indirect", "valence_top_at": "M", "conduction_bottom_at": "Γ", "least_direct_gap_eV": 3.84, "least_direct_gap_at": "Γ", "band_gap_with_spin_orbit_eV": 3.8}, "structure": {"cell": {"a": 8.215, "c": 5.939}, "sites": [["Ge", "6c", 0.0823, 0.5115, 0], ["Ge", "6c", 0.0859, 0.8326, 0.2963], ["N", "2a", 0, 0, 0.2971], ["N", "2b", "1/3", "2/3", 0.9391], ["N", "6c", 0.0032, 0.6835, 0.0427], ["N", "6c", 0.0447, 0.3885, 0.2722]], "relaxed_in": "r²SCAN", "starting_structure": "a calculated one from the Materials Project"}, "ground_state": {"method": "r²SCAN", "program": "dft", "energy_above_hull_meV_per_atom": 0, "band_gap_eV": 2.77, "magnetic_order": "none"}, "notes_on_the_results": {"notes": ["Spin–orbit coupling doesn't change the gap in r²SCAN on this structure, and so is taken not to change HSE06's."]}, "run_times": {"this_property": ["HSE06 single point with band energies (28 atoms, 36 k-points, bands at 1 k-point): 63 s on 16 vCPUs (AMD EPYC).", "r²SCAN+SOC single point with band energies (28 atoms, 36 k-points, with a search for the band edges): 9.2 min on 16 vCPUs (AMD EPYC).", "Together these used 2.7 vCPU-hours.", "Of these, the runs added for a study of the band edges with spin–orbit coupling used 2.4 vCPU-hours."]}}